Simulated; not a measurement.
{"formula": "TlAcF4", "space_group": "I4_1/amd", "property": "band gap", "method": {"name": "HSE06, without phonons or spin–orbit coupling, but for the values that name the coupling", "program": "dft", "known_error": "In our tests on ten halides of Tl or Pb, HSE06 without spin–orbit coupling missed the measured gap by 0.3 eV on average, either way."}, "notes": ["HSE06's band edges were sought on its k-mesh, at points where the ground state's bands lie at or near their edges, and where its own levels pointed to a narrower gap. So a place that symmetry doesn't fix is usually taken from those bands, and is only rough.", "The change that spin–orbit coupling makes to the gap is from HSE06 made self-consistent with it.", "In our tests on five halides of Tl or Pb, HSE06's gap with the coupling was 0.4 to 1.0 eV narrower than the measured one.", "Coordinates of k are in the reciprocal axes of the conventional cell."], "structure": {"origin_choice": 2, "cell": {"a": 6.283, "c": 11.866}, "sites": [["Tl", "4a", 0, 0.75, 0.125], ["Ac", "4b", 0, 0.25, 0.375], ["F", "16f", 0.2896, 0, 0]], "relaxed_in": "r²SCAN", "starting_structure": "a calculated one from the Open Quantum Materials Database"}, "values": {"band_gap_eV": 5.76, "gap_type": "indirect", "valence_top_at": "near k = (0.33, 0.33, 0)", "conduction_bottom_at": "near k = (0.54, 0, 0)", "least_direct_gap_eV": 5.87, "least_direct_gap_at": "near k = (0.5, 0, 0)", "band_gap_with_spin_orbit_eV": 5.58, "least_direct_gap_with_spin_orbit_eV": 5.7}, "ground_state": {"method": "r²SCAN", "program": "dft", "energy_above_hull_meV_per_atom": 61, "band_gap_eV": 5.0, "band_gap_with_spin_orbit_eV": 4.81, "magnetic_order": "none"}, "run_times": {"this_property": ["HSE06 single point with band energies, 2 runs (12 atoms): 9 s (3×3×3 k-mesh, bands at 6 k-points) and 9 s (16 k-points, bands at 3 k-points) on 16 vCPUs (AMD EPYC).", "HSE06+SOC single point with band energies (12 atoms, 16 k-points, bands at 3 k-points): 7.1 min on 32 vCPUs (Intel Xeon).", "Together these used 3.9 vCPU-hours."]}}